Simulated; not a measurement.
{"formula": "Cs2BaThSe4", "space_group": "P2/m", "property": "electric field gradients and quadrupole couplings", "method": {"name": "r²SCAN+rVV10", "program": "dft", "known_error": "In our tests on 74 crystals, 83 quadrupole couplings of various elements lay typically 10% from the measured ones, and within 25% four times in five, though small ones can be far off."}, "notes": ["The gradients are for atoms at rest. Vzz is the tensor's principal value of largest size. A coupling is the size of eQVzz/h, for the isotope's tabulated quadrupole moment Q (Stone, IAEA, INDC(NDS)-0833, 2021). A site's number counts its element's sites in the structure's order.", "Spin–orbit coupling is left out, which can move the gradients at and beside Th. In our tests it moved some heavy elements' by next to nothing, and Bi's in Bi₂Se₃ by over half.", "We haven't compared a gradient at Th with measurement, so the known error doesn't cover it.", "The remaining notes are on the crystal's structure and ground state.", "The gap in r²SCAN+rVV10 is typically 20 to 30% too narrow, by our tests."], "caution": "Some of these results are doubtful; see the notes after them.", "values": {"sites": {"Cs1": {"Vzz_1e21_V_per_m2": -7.64, "asymmetry": 0.53, "isotope": "133Cs", "quadrupole_coupling_size_MHz": 0.634, "highest_NQR_line_MHz": 0.132}, "Cs2": {"Vzz_1e21_V_per_m2": -12.5, "asymmetry": 0.35, "isotope": "133Cs", "quadrupole_coupling_size_MHz": 1.04, "highest_NQR_line_MHz": 0.219}, "Ba": {"Vzz_1e21_V_per_m2": 7.59, "asymmetry": 0.8, "Vzz_axis": "along c", "isotope": "137Ba", "quadrupole_coupling_size_MHz": 43.3, "highest_NQR_line_MHz": 23.8}, "Th": {"Vzz_1e21_V_per_m2": 19.6, "asymmetry": 0.92, "isotope": "229Th", "quadrupole_coupling_size_MHz": 1471, "highest_NQR_line_MHz": 394}, "Se1": {"Vzz_1e21_V_per_m2": -2.86, "asymmetry": 0.43}, "Se2": {"Vzz_1e21_V_per_m2": -5.38, "asymmetry": 0.35}}}, "structure": {"cell": {"a": 7.989, "b": 4.507, "c": 8.693, "beta": 107.25}, "sites": [["Cs", "1a", 0, 0, 0], ["Cs", "1e", 0.5, 0.5, 0], ["Ba", "1f", 0, 0.5, 0.5], ["Th", "1g", 0.5, 0, 0.5], ["Se", "2m", 0.2664, 0, 0.6974], ["Se", "2n", 0.2937, 0.5, 0.3081]], "relaxed_in": "r²SCAN+rVV10", "starting_structure": "a calculated one from the Alexandria database"}, "ground_state": {"method": "r²SCAN+rVV10", "program": "dft", "energy_above_hull_meV_per_atom": 0, "magnetic_order": "none"}, "notes_on_the_results": {"notes": ["Where the asymmetry is near 1, Vzz's sign and axis say little."]}, "run_times": {"this_property": ["r²SCAN+rVV10 single point with electric field gradients (8 atoms, 140 k-points): 41 s on 4 vCPUs (Intel Xeon)."]}}